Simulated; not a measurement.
{"formula": "Ti4CuAuN2", "space_group": "P-6m2", "property": "plasma frequency and Fermi velocity", "method": {"name": "r²SCAN", "program": "The DFT code and BoltzTraP2 26.3.1", "known_error": "In our tests on 28 metals, its plasma frequencies missed the measured ones by 13% in the median and were mostly too high, most of all in the magnets Fe and FeSn, at 1.7 and 2.6 times the measured."}, "notes": ["BoltzTraP2 interpolated the bands from 1056 irreducible k-points. The sums over the Fermi surface are at 300 K, without spin–orbit coupling. The plasma frequency is Drude's, unscreened. All electrons are taken to have one mean free path λ, which isn't calculated. Correlations that make electrons heavier are left out."], "structure": {"cell": {"a": 2.993, "c": 13.263}, "sites": [["Ti", "2g", 0, 0, 0.33], ["Ti", "2h", "1/3", "2/3", 0.157], ["Cu", "1a", 0, 0, 0], ["Au", "1d", "1/3", "2/3", 0.5], ["N", "2i", "2/3", "1/3", 0.2441]], "relaxed_in": "r²SCAN", "starting_structure": "a calculated one from the Open Quantum Materials Database"}, "values": {"plasma_frequency_eV": 2.76, "rms_fermi_velocity_1e5_m_per_s": 3.24, "resistivity_times_mean_free_path_1e-16_ohm_m2": 22.6, "lowest_plasma_frequency_eV": 1.62, "highest_plasma_frequency_eV": 3.18, "resistivity_times_mean_free_path_along_best_axis_1e-16_ohm_m2": 17.8, "resistivity_times_mean_free_path_along_worst_axis_1e-16_ohm_m2": 49.6}, "ground_state": {"method": "r²SCAN", "program": "dft", "energy_above_hull_meV_per_atom": 103, "magnetic_order": "none"}, "notes_on_the_results": {"notes": ["The plasma frequency is 3.18 eV in the ab plane and 1.62 along c, with a root mean square of 2.76. On their own k-mesh, these sums have 0.36 states per eV and atom at the Fermi level.", "The resistivity times λ is 17.8 × 10⁻¹⁶ Ω m² in the ab plane and 49.6 along c, with a harmonic mean of 22.6."]}, "run_times": {"this_property": ["r²SCAN single point with band energies, 2 runs (8 atoms, 507 k-points): 21 s (bands at 90 k-points) and 28 s (bands at 156 k-points) on 4 vCPUs (Intel Xeon).", "r²SCAN single point with band energies, 5 runs (8 atoms, 507 k-points): from 6 s (bands at 384 k-points) to 28 s (bands at 1,056 k-points) on 16 vCPUs, summing to 88 s.", "BoltzTraP2, band interpolation and Boltzmann transport, 4 runs (8 atoms, 4 bands): from 3 s (90 irreducible k-points) to 11 s (1,056 irreducible k-points) on 4 vCPUs (AMD EPYC), summing to 21 s.", "Together these used 28 vCPU-minutes."]}}